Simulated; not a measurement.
{"formula": "Hg2Cr2O8·H2O", "space_group": "C2/c", "property": "electric field gradients and quadrupole couplings", "method": {"name": "r²SCAN+rVV10", "program": "dft", "known_error": "These runs use's own PAW data, which differ from the ground state's."}, "notes": ["The gradients are for atoms at rest. Vzz is the tensor's principal value of largest size. A coupling is the size of eQVzz/h, for the isotope's tabulated quadrupole moment Q (Stone, IAEA, INDC(NDS)-0833, 2021). A site's number counts its element's sites in the structure's order.", "Spin–orbit coupling is left out, which can move the gradients at and beside Hg. In our tests it moved some heavy elements' by next to nothing, and Bi's in Bi₂Se₃ by over half.", "We haven't compared a gradient at Hg with measurement, so the known error doesn't cover it.", "Our tests had no ²H. Where water or a CH₃, NH₃ or NH₄ group turns, a measured coupling is an average, and can be far smaller.", "The remaining notes are on the crystal's structure and ground state.", "The gap in r²SCAN+rVV10 is typically 20 to 30% too narrow, by our tests."], "caution": "Some of these results are doubtful; see the notes after them.", "values": {"sites": {"Hg": {"Vzz_1e21_V_per_m2": -41.0, "asymmetry": 0.02, "Vzz_axis": "towards a neighbouring O", "isotope": "201Hg", "quadrupole_coupling_size_MHz": 384, "highest_NQR_line_MHz": 192}, "Cr": {"Vzz_1e21_V_per_m2": -1.19, "asymmetry": 0.51, "isotope": "53Cr", "quadrupole_coupling_size_MHz": 4.32, "highest_NQR_line_MHz": 2.25}, "O1": {"Vzz_1e21_V_per_m2": -13.2, "asymmetry": 0.82, "isotope": "17O", "quadrupole_coupling_size_MHz": 8.15, "highest_NQR_line_MHz": 2.22}, "O2": {"Vzz_1e21_V_per_m2": 6.8, "asymmetry": 0.6, "isotope": "17O", "quadrupole_coupling_size_MHz": 4.21, "highest_NQR_line_MHz": 1.19}, "O3": {"Vzz_1e21_V_per_m2": -3.1, "asymmetry": 0.34, "isotope": "17O", "quadrupole_coupling_size_MHz": 1.92, "highest_NQR_line_MHz": 0.563}, "O4": {"Vzz_1e21_V_per_m2": 6.5, "asymmetry": 0.64, "isotope": "17O", "quadrupole_coupling_size_MHz": 4.02, "highest_NQR_line_MHz": 1.13}, "O5": {"Vzz_1e21_V_per_m2": -2.9, "asymmetry": 0.47, "isotope": "17O", "quadrupole_coupling_size_MHz": 1.8, "highest_NQR_line_MHz": 0.518}, "H": {"Vzz_1e21_V_per_m2": 3.71, "asymmetry": 0.12, "isotope": "2H", "quadrupole_coupling_size_MHz": 0.256, "highest_NQR_line_MHz": 0.2}}}, "structure": {"cell": {"a": 11.892, "b": 5.113, "c": 13.065, "beta": 108.53}, "sites": [["Hg", "8f", 0.1245, 0.2245, 0.3743], ["Cr", "8f", 0.1489, 0.3068, 0.0983], ["O", "4e", 0, 0.8538, 0.25], ["O", "8f", 0.049, 0.3617, 0.1651], ["O", "8f", 0.0857, 0.1701, 0.9847], ["O", "8f", 0.2008, 0.4001, 0.573], ["O", "8f", 0.2458, 0.3742, 0.8302], ["H", "8f", 0.0325, 0.264, 0.708]], "relaxed_in": "r²SCAN+rVV10", "starting_structure": "a measured one from the Crystallography Open Database"}, "ground_state": {"method": "r²SCAN+rVV10", "program": "dft", "energy_above_hull_meV_per_atom": 1, "magnetic_order": "none"}, "notes_on_the_results": {"notes": ["Among the atoms of Hg, Vzz lies along 2 different directions.", "Where the asymmetry is near 1, Vzz's sign and axis say little."]}, "run_times": {"this_property": ["r²SCAN+rVV10 single point with electric field gradients (30 atoms, 120 k-points): 94 s on 4 vCPUs (Intel Xeon)."]}}